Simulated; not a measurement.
{"film": "amorphous In–Ga–Zn oxide (In:Ga:Zn = 5:1:6)", "defect": "an oxygen vacancy", "method": "Plane-wave PAW DFT in VASP 6.6.1, with the potentials In_d, Ga_d_GW, Zn, O and H, at 450 eV, in a periodic amorphous cell of about 72 metal atoms, made self-consistent at the one k-point (¼, ¼, ¼). Each run begins with a rough one in PBEsol, which in a charged cell gives a BRMIX warning, as it starts from neutral atoms. Every run is a single point at a structure that r²SCAN relaxed in our DFT code, in a cell that a learned potential had quenched. A defect's structure is a minimum from a search about one site. It needn't be the lowest there, nor its charge the stable one. The cell has one defect for about 100 O, and a uniform background cancels any charge. Its O are matched to the perfect film's by the least movement, which also names any vacant site, and a distance from the defect is from the nearest of that site and its H. r²SCAN and LAK are meta-GGAs, and HSE06 is a screened hybrid. A quadrupole coupling, as NMR sees it, is C_Q = eQV_zz/h, where V_zz is the largest principal value in size of the electric field gradient at the nucleus, with the atoms at rest and no spin. η is that tensor's asymmetry, from 0 to 1, and near 1 the sign of C_Q means little. Q is 2.85783 for ²H, −25.58 for ¹⁷O, 772 for ¹¹⁵In, 107 for ⁷¹Ga and 122 for ⁶⁷Zn, in mb (Pyykkö, Mol. Phys. 116, 1328, 2018), the last good to 8%. The cores are frozen, so their polarisation is left out. The atoms described are any H, any hydroxyl's O, the nearest metal to any H on metal and, where electrons are trapped, the nearby metal or pair of metals whose spheres gain most s electrons in r²SCAN. Beside an H, those must also match the metals that hold the electrons in our DFT code. If that leaves no O or no metal, the most changed one is added, which is that within 4 Å whose 1s level the defect moves most, up or down. In, Ga and Zn count as bonded to O within 2.65, 2.35 and 2.5 Å, and to H within 2.45, 2.2 and 2.25, and H to O within 1.3.", "film's_making": "The film is modelled by 7 cubic, periodic and stoichiometric cells of 162 atoms, with no surface and no hydrogen of their own. A learned potential cooled each from a melt, at 10 K/ps from 1,900 to 700 K, at no pressure. 1 more of this film's cells was dropped for beginning to crystallise. r²SCAN relaxed the cells to zero pressure, though a cube keeps a shear stress of about 1 GPa, and aged them: it put a vacancy (neutral, and +2) or a proton at each O, or a hydride beside each metal atom, relaxed, undid that and relaxed again, and kept any form that was over 0.04 eV lower with no O–O or metal–metal bond. A wider search can still find lower ones. A sputtered or ALD film isn't made so, and its structure may differ.", "known_errors": "Against PySCF's r²SCAN with all electrons in 11 small molecules, the gradients at In, Ga and Zn were on average 10 to 12% too small with the usual potentials, and 2 to 4% with semicore ones, which free the next s and p shells. With either they were about 4% too small at O, and 3% too large at H. In four cells of amorphous InGaZnO₄, semicore potentials raised In's by 10%, Ga's by 9% and Zn's by 4%. No value here is corrected for that. In five defects' cells with the usual potentials, a cutoff of 600 eV or four k-points moved an element's in r²SCAN by under 1% on average. No larger cell was tried, and no second code has repeated a film.", "lab_check": "Against seven measured couplings of Zn, Ga and O in crystalline oxides and hydroxides, r²SCAN's median miss was 20%, which misses our bar of 15%, LAK's 20% and HSE06's 18%. r²SCAN's were 20 to 26% too small at three Ga, 43% at the one Zn, and up to 17% too large at three O. With semicore potentials, which we tried afterwards, its median miss was 18%. We found none at In or H, or in a film.", "series": "Quadrupole couplings: oxygen vacancies in amorphous In–Ga–Zn oxide (In:Ga:Zn = 5:1:6)", "cell": {"name": "cell 7, site 100", "atoms_with_no_defect": "In30 Ga6 Zn36 O90", "side_Å": 12.73, "film's_density_g/cm³": 6.14}, "charge": "0", "metals_about_the_vacant_site_in_the_perfect_film": "In3Zn", "atoms_within_4_Å_of_the_defect_or_described_below,_by_their_numbers_in_this_cell,_xyz_in_Å": "the vacant site: 0.00 0.00 0.00; Zn 48: 0.82 -0.21 -1.33; In 14: -0.19 -2.03 0.40; In 0: 0.44 0.83 2.15; O 123: -0.54 1.35 -1.97; O 125: -1.44 1.53 1.55; In 20: -0.98 2.59 -0.38; In 28: -1.84 -0.35 -2.20; O 73: 2.40 0.86 1.54; O 160: -2.04 -2.00 -0.86; O 116: 2.26 1.04 -1.82; O 111: 1.84 -2.20 1.34; O 96: 0.18 -1.10 -3.01; Zn 38: 2.61 1.90 -0.14; O 98: 1.02 3.10 0.10; O 74: -3.37 0.59 -0.98; O 146: -0.96 -2.74 2.20; Zn 39: -3.32 1.26 0.89; O 104: 0.49 -0.46 3.70; Zn 36: 2.52 -2.88 -0.51; O 81: 3.66 -1.26 -0.58; In 23: 3.52 -0.99 1.59", "about_this_form": ["In r²SCAN this form's highest filled level lies 0.3 to 0.7 eV under the conduction edge. "], "nuclei": [{"nucleus": "¹⁷O of atom 125", "is": "the most changed O within 4 Å", "neighbours_(and_how_many_O_each_metal_has)": "Zn at 2.01 Å (4 O), In at 2.09 Å (4 O), In at 2.24 Å (5 O), In at 2.28 Å (6 O)", "from_the_defect_Å": 2.61, "in_the_perfect_film": "Zn at 1.96 Å (4 O), In at 2.13 Å (5 O), In at 2.17 Å (6 O), In at 2.22 Å (5 O)", "moved_from_there_Å": 0.22, "in_the_perfect_film_in_r²SCAN": {"C_Q_MHz": 3.52, "η": 0.48}, "C_Q_MHz": {"r²SCAN": 3.02, "LAK": 2.81, "HSE06": 3.18}, "η": {"r²SCAN": 0.89, "LAK": 0.87, "HSE06": 0.83}}, {"nucleus": "¹¹⁵In of atom 14", "is": "a metal with a share of the trapped electrons", "neighbours": "O at 2.08, 2.20, 2.24 and 2.25 Å; nearest metal Zn at 2.71 Å", "from_the_defect_Å": 2.08, "in_the_perfect_film": "O at 2.06, 2.11, 2.16, 2.16 and 2.23 Å; nearest metal Zn at 3.07 Å", "moved_from_there_Å": 0.18, "s_electrons_gained_in_r²SCAN": 0.09, "in_the_perfect_film_in_r²SCAN": {"C_Q_MHz": -143, "η": 0.59}, "C_Q_MHz": {"r²SCAN": -239, "LAK": -248, "HSE06": -259}, "η": {"r²SCAN": 0.72, "LAK": 0.67, "HSE06": 0.71}}, {"nucleus": "⁶⁷Zn of atom 48", "is": "a metal with a share of the trapped electrons", "neighbours": "O at 1.97, 2.01 and 2.16 Å; nearest metal In at 2.71 Å", "from_the_defect_Å": 1.57, "in_the_perfect_film": "O at 1.98, 1.99, 1.99 and 2.00 Å; nearest metal Zn at 2.74 Å", "moved_from_there_Å": 0.59, "s_electrons_gained_in_r²SCAN": 0.07, "in_the_perfect_film_in_r²SCAN": {"C_Q_MHz": -12.8, "η": 0.86}, "C_Q_MHz": {"r²SCAN": 19.0, "LAK": 20.1, "HSE06": 20.1}, "η": {"r²SCAN": 0.72, "LAK": 0.72, "HSE06": 0.71}}], "other_atoms_within_4_Å": {"columns": "the atom (and its neighbours), its distance from the defect in Å, C_Q in MHz in the perfect film in r²SCAN, the same here in r²SCAN, LAK and HSE06, and η here in r²SCAN", "rows": ["In 0 (4 O, was 5 O) 2.35 180 263 260 280 0.28", "O 123 (In3Zn) 2.44 3.61 2.59 2.40 2.88 0.83", "In 20 (5 O) 2.80 246 -201 -200 -213 0.52", "In 28 (5 O) 2.89 130 -155 -152 -163 0.86", "O 73 (In3Zn) 2.98 1.64 -2.32 -2.14 -2.48 0.62", "O 160 (In2Zn2) 2.99 4.71 3.76 3.49 3.93 0.25", "O 116 (InZn3) 3.08 -2.98 -2.63 -2.45 -2.80 0.52", "O 111 (In2Zn2) 3.17 2.46 2.14 2.00 2.31 0.57", "O 96 (In2Zn2) 3.21 2.23 -2.56 -2.37 -2.71 0.91", "Zn 38 (4 O) 3.23 21.0 17.2 17.5 17.4 0.92", "O 98 (In3Zn) 3.26 -2.24 -1.80 -1.72 -1.84 0.47", "O 74 (InZn3) 3.55 -1.92 -1.73 -1.59 -1.87 0.74", "O 146 (In2Zn) 3.64 4.12 4.43 4.03 4.68 0.37", "Zn 39 (4 O) 3.66 -21.9 -17.5 -17.7 -18.2 0.97", "O 104 (In2Zn) 3.76 5.31 5.42 5.04 5.66 0.25", "Zn 36 (5 O) 3.86 19.5 30.3 31.0 30.4 0.25", "O 81 (InZn3) 3.91 2.10 -1.45 -1.40 -1.45 0.74", "In 23 (6 O) 3.99 225 174 172 182 0.33"]}, "run_times": ["r²SCAN ground state, with core levels and field gradients, in VASP, 2 runs (161 to 162 atoms): 511 to 623 s each on 16 vCPUs (Intel Xeon).", "LAK ground state, with core levels and field gradients, in VASP (161 atoms): 946 s on 16 vCPUs (Intel Xeon).", "HSE06 ground state, with core levels and field gradients, in VASP (161 atoms): 2,940 s on 16 vCPUs (AMD EPYC)."]}